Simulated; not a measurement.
{"formula": "MnAl2O4", "space_group": "Fd-3m", "property": "the elastic constants, and the bulk, shear and Young's moduli", "method": {"name": "small strains, starting from the crystal as relaxed in r²SCAN+D4", "program": "our DFT code", "run_in": "r²SCAN+D4", "as_run": ["Our DFT code strained the relaxed crystal, in r²SCAN+D4."], "in_general": "The cell is strained slightly along each independent direction, its atoms are relaxed, and the elastic constants are read from the stresses, in the ground state's own method and magnetic order. The moduli are Hill's means for a dense polycrystal at 0 K. They say how a perfect crystal gives at first, and nothing of when it yields or breaks. Our DFT code, VASP or ABINIT gives the forces and stresses, and our own scripts fit the constants to them. Outside our DFT code they also relax the atoms, and they correct VASP's stress for its cutoff."}, "notes": ["Our DFT code strained the relaxed crystal, in r²SCAN+D4."], "values": {"bulk_modulus_in_GPa": 204, "shear_modulus_in_GPa": 83, "Young's_modulus_in_GPa": 219}, "structure": {"origin_choice": 2, "cell": {"a": 8.174}, "sites": [["Mn", "8a", 0.125, 0.125, 0.125], ["Al", "16d", 0.5, 0.5, 0.5], ["O", "32e", 0.2662, 0.2662, 0.2662]], "relaxed_in": "r²SCAN+D4", "starting_structure": "a calculated one from the Materials Project"}, "notes_on_the_results": {"notes": ["Elastic constants in GPa (atoms relaxed under strains of about 1%): C₁₁ = 281, C₁₂ = 165, C₄₄ = 105.", "A polycrystal, by Hill's mean: bulk modulus 204 GPa, shear modulus 82.8 GPa, Young's modulus 219 GPa, Poisson's ratio 0.32.", "A scan of these strained cells with the program dftd4 found no sharp step in D4."]}, "run_times": {"this_calculation": ["Our DFT code, r²SCAN+D4 relaxation in a fixed cell for the elastic constants, 2 runs (14 atoms, 5×5×5 k-mesh, spin-polarised, 3 steps): 11 to 29 s each on 16 vCPUs.", "Our DFT code, r²SCAN+D4 relaxation in a fixed cell for the elastic constants (14 atoms, 5×5×5 k-mesh, spin-polarised, 3 steps): 13 s on 4 vCPUs (AMD EPYC).", "dftd4, D4 dispersion coefficients under strain (14 atoms): 2 s on 4 vCPUs (AMD EPYC).", "Together these used 12 vCPU-minutes."]}}